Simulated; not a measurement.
{"material": "Sc₃RuC₄ on Si(110)", "family": "metallic compounds on silicon and germanium", "design": {"semiconductor": "Si", "face": "(110)", "contact": "Sc3RuC4"}, "name": "Sc₃RuC₄ on Si(110)", "semiconductor": "Si", "semiconductor_face": "(110)", "contact": "Sc3RuC4", "contact_structure": "relaxed from COD 4302610", "contact_space_group": "Immm", "spin": "none, so any magnetic order is left out", "terminating_element": null, "segregated_element": null, "method": "Periodic cells of alternating semiconductor and contact, each with two interfaces and its own orientation of the contact, which takes the strain. The learned potential PET-MAD chose each cell's endings and arrangement. Our DFT code then relaxed all but the semiconductor's middle in r²SCAN (PAW, 480 eV). A barrier joins r²SCAN's Fermi level to the bulk's HSE06 band edges through the electrostatic potential in that middle, with spin–orbit coupling in the valence edge. It and the interface energy are means of the cell's two interfaces. The interface energy is against the bulk semiconductor and the strained contact, whose strain energy is the learned potential's, at the chemical potentials given, which are in the middle of any range that is left free, and against the pure element for any added atoms. That with no reservoir has each cell at the potentials that favour it least, of those that the two crystals allow. A relaxation has settled once its forces are under 0.12 eV/Å and the next step promises under 0.03 eV, or once they are under 0.35 eV/Å and two steps have gained under 0.03 eV.", "check_against_measurements": {"summary": "This method failed its comparison with measurements on such contacts. Against published barriers of 12 compound contacts on Si and Ge, half of them sputtered nitrides and most with one reading, it was 0.30 eV off (root mean square). The difference between two contacts was 0.36 eV off, which is worse than the 0.26 eV of predicting none, and had the right sign in only 7 of 18 pairs that differ by 0.2 eV or more. Three of the nitrides, including the worst miss, had an amorphous layer at the interface, which the calculation lacks, but it fails without them too. SiGe and interface energies are unchecked. So these values are this method's, and aren't known to be a real contact's.", "properties": {}}, "notes": ["every interface is clean and at 0 K; the search lets the outer 3 to 4 Å of each crystal mix, which for a reactive metal can take up most or all of the contact, as that may be only 11 Å thick", "the search is short and can miss the lowest arrangement, and the barriers have no image lowering or band bending", "the k-mesh is shifted to leave out the zone's centre, so states at a band's very edge aren't sampled; a negative barrier means that the Fermi level lies in the band, and its size is rough", "VASP supplied the band edges' small steps from the k-mesh to the true extrema, and the spin–orbit shift"], "caution": "Some of these results are doubtful; see the notes after them.", "electron_barrier_eV": 0.54, "hole_barrier_eV": 0.58, "hse06_band_gap_eV": 1.12, "interface_energy_J_per_m2": 0.3, "interface_energy_with_no_reservoir_J_per_m2": 1.71, "values_are": "means over the cells", "cells_without_a_result": 0, "barrier_standard_error_eV": 0.17, "barrier_standard_error_is": "from these cells' scatter", "chemical_potentials_against_the_elements_eV": {"Si": 0.0, "Sc": -0.59, "Ru": -1.76, "C": -0.44}, "cells": [{"contact_face": "(101)", "contact_strains_percent": [-1.2, -1.9], "area_angstrom2": 83.7, "formula": "C48Ru12Sc45Si122", "electron_barrier_eV": 0.4, "hole_barrier_eV": 0.72, "interface_energy_J_per_m2": 0.36, "k_mesh": [4, 2, 1], "largest_force_eV_per_angstrom": 0.104, "relaxation_settled": true, "thickest_mixed_layer_angstrom": 0.0, "contact_atoms": 105, "contact_atoms_over_3.6_angstrom_from_the_semiconductors": 81, "structure_from_the_learned_potential": {"lattice_angstrom": [[3.846, 5.44, 0.0], [-11.539, 5.44, 0.0], [1.344, 0.827, 44.647]], "species": ["Sc", "Sc", "Sc", "C", "C", "C", "C", "C", "C", "Ru", "Ru", "Ru", "C", "C", "C", "C", "C", "C", "Sc", "Sc", "Sc", "Sc", "Sc", "Sc", "Sc", "Sc", "Sc", "Si", "Si", "Si", "Si", "Si", "Si", "Si", "Si", "Si", "Si", "Si", "Si", "Si", "Si", "Si", "Si", "Si", "Si", "Si", "Si", "Si", "Si", "Si", "Si", "Si", "Si", "Si", "Si", "Si", "Si", "Si", "Si", "Si", "Si", "Si", "Si", "Si", "Si", "Si", "Si", "Si", "Si", "Si", "Si", "Si", "Si", "Si", "Si", "Si", "Si", "Si", "Si", "Si", "Si", "Si", "Si", "Si", "Si", "Si", "Si", "Si", "Si", "Si", "Si", "Si", "Si", "Si", "Si", "Si", "Si", "Si", "Si", "Si", "Si", "Si", "Si", "Si", "Si", "Si", "Si", "Si", "Si", "Si", "Si", "Si", "Si", "Si", "Si", "Si", "Si", "Si", "Si", "Si", "Si", "Si", "Si", "Si", "Si", "Si", "Si", "Si", "Si", "Si", "Si", "Si", "Si", "Si", "Si", "Si", "Si", "Si", "Si", "Si", "Si", "Si", "Si", "Si", "Si", "Si", "Si", "Si", "Si", "Sc", "Sc", "Sc", "Sc", "Sc", "Sc", "Sc", "Sc", "Sc", "C", "C", "C", "C", "C", "C", "Ru", "Ru", "Ru", "C", "C", "C", "C", "C", "C", "Sc", "Sc", "Sc", "Sc", "Sc", "Sc", "Sc", "Sc", "Sc", "C", "C", "C", "C", "C", "C", "Ru", "Ru", "Ru", "C", "C", "C", "C", "C", "C", "Sc", "Sc", "Sc", "Sc", "Sc", "Sc", "Sc", "Sc", "Sc", "C", "C", "C", "C", "C", "C", "Ru", "Ru", "Ru", "C", "C", "C", "C", "C", "C", "Sc", "Sc", "Sc", "Sc", "Sc", "Sc"], "cartesian_positions_angstrom": [[-3.048, 7.414, -18.504], [-9.52, 5.613, -18.492], [-0.508, 3.798, -18.416], [-7.364, 6.232, -17.907], [-8.206, 7.412, -17.853], [-5.607, 3.784, -17.862], [-4.775, 2.602, -17.828], [1.616, 4.415, -17.788], [0.782, 5.602, -17.792], [-5.218, 5.891, -17.583], [-2.662, 2.278, -17.487], [-7.86, 9.485, -17.258], [-4.89, 7.977, -17.098], [-5.732, 9.157, -17.086], [-3.151, 5.556, -17.005], [0.245, 0.689, -16.936], [-0.599, 1.898, -16.887], [-2.328, 4.356, -16.898], [-7.415, 4.352, -16.666], [1.549, 2.477, -16.483], [-1.027, 6.21, -16.445], [-6.832, 7.284, -15.896], [-4.346, 3.866, -15.854], [2.011, 5.731, -15.782], [-3.84, 6.998, -15.38], [-9.991, 5.032, -15.307], [-1.248, 3.336, -15.238], [-8.331, 9.082, -14.674], [-7.625, 5.334, -13.751], [-9.423, 7.056, -13.681], [0.012, 5.428, -13.645], [-1.807, 6.898, -13.579], [-5.705, 6.746, -13.446], [-3.722, 5.309, -13.413], [-2.024, 1.473, -13.353], [3.714, 5.522, -13.29], [-7.692, 4.096, -11.685], [0.018, 4.095, -11.657], [-5.75, 2.752, -11.603], [-9.606, 8.152, -11.585], [-5.76, 8.147, -11.558], [-7.688, 9.51, -11.461], [-1.916, 2.758, -11.438], [-3.827, 4.104, -11.447], [-7.679, 5.433, -9.706], [0.012, 5.441, -9.685], [-1.906, 6.824, -9.662], [-9.609, 6.786, -9.65], [-5.77, 6.824, -9.614], [-1.904, 1.349, -9.569], [-3.84, 5.484, -9.568], [-7.681, 10.871, -9.56], [-7.685, 4.088, -7.744], [0.007, 4.085, -7.735], [1.929, 2.716, -7.717], [-5.757, 2.729, -7.718], [-5.764, 8.164, -7.685], [-1.92, 2.728, -7.671], [-3.838, 4.093, -7.674], [-7.686, 9.513, -7.656], [-5.765, 6.798, -5.768], [-1.916, 6.808, -5.784], [-9.612, 6.802, -5.781], [-1.922, 1.359, -5.761], [-7.689, 5.435, -5.793], [-3.839, 5.448, -5.758], [-11.538, 5.445, -5.754], [0.002, 5.435, -5.788], [-7.693, 4.08, -3.846], [-3.846, 4.08, -3.846], [-7.693, 9.519, -3.846], [0.0, 4.08, -3.846], [-5.77, 8.159, -3.846], [-5.77, 2.72, -3.846], [-9.616, 8.159, -3.846], [-1.923, 2.72, -3.846], [-5.77, 6.8, -1.923], [-1.923, 6.8, -1.923], [-9.616, 6.8, -1.923], [-1.923, 1.36, -1.923], [-7.693, 5.44, -1.923], [-3.846, 5.44, -1.923], [-11.539, 5.44, -1.923], [0.0, 5.44, -1.923], [-7.693, 4.08, 0.0], [-3.846, 4.08, 0.0], [-7.693, 9.519, 0.0], [0.0, 4.08, 0.0], [-5.77, 8.159, 0.0], [-5.77, 2.72, 0.0], [-9.616, 8.159, 0.0], [-1.923, 2.72, 0.0], [-5.77, 6.8, 1.923], [-1.923, 6.8, 1.923], [-9.616, 6.8, 1.923], [-1.923, 1.36, 1.923], [-7.693, 5.44, 1.923], [-3.846, 5.44, 1.923], [-11.539, 5.44, 1.923], [0.0, 5.44, 1.923], [-7.693, 4.08, 3.846], [-3.846, 4.08, 3.846], [-7.693, 9.519, 3.846], [0.0, 4.08, 3.846], [-5.77, 8.159, 3.846], [-5.77, 2.72, 3.846], [-9.616, 8.159, 3.846], [-1.923, 2.72, 3.846], [-5.774, 6.805, 5.792], [-1.925, 6.794, 5.754], [-9.623, 6.791, 5.757], [-1.926, 1.365, 5.788], [-7.698, 5.441, 5.766], [-3.851, 5.438, 5.78], [-11.547, 5.432, 5.782], [-0.002, 5.441, 5.759], [-5.776, 2.727, 7.654], [-0.004, 4.072, 7.668], [-7.699, 4.075, 7.681], [1.915, 2.707, 7.671], [-7.705, 9.512, 7.716], [-3.853, 4.085, 7.717], [-1.931, 2.717, 7.732], [-5.779, 8.153, 7.742], [-1.934, 6.807, 9.555], [-9.622, 6.754, 9.562], [-0.018, 5.452, 9.563], [-7.695, 5.412, 9.611], [-3.853, 5.453, 9.65], [-7.708, 10.852, 9.662], [-1.932, 1.357, 9.679], [-5.786, 6.802, 9.7], [-9.637, 8.137, 11.438], [-0.008, 4.043, 11.431], [-5.773, 2.727, 11.456], [-7.704, 4.086, 11.554], [-3.857, 4.087, 11.584], [-7.716, 9.487, 11.604], [-1.94, 2.707, 11.647], [-5.774, 8.141, 11.676], [-1.785, 6.716, 13.284], [0.112, 5.326, 13.345], [-9.738, 6.931, 13.402], [-7.759, 5.492, 13.432], [3.732, 5.344, 13.579], [-1.935, 1.378, 13.637], [-4.039, 5.176, 13.683], [-5.836, 6.9, 13.737], [-5.133, 3.166, 14.66], [-0.709, 3.487, 15.232], [-3.484, 7.232, 15.286], [-9.626, 5.263, 15.377], [-0.09, 6.521, 15.769], [-9.142, 8.401, 15.841], [-6.634, 4.981, 15.884], [-0.907, 0.609, 16.436], [-3.486, 4.352, 16.484], [-6.062, 7.906, 16.646], [0.39, 2.469, 16.885], [-1.336, 4.934, 16.874], [-2.176, 6.139, 16.928], [-10.324, 6.713, 16.986], [-3.893, 8.555, 17.06], [-8.584, 4.285, 17.094], [-5.609, 2.78, 17.228], [0.72, 4.541, 17.491], [-8.26, 6.368, 17.586], [1.129, 6.662, 17.779], [-3.551, 2.41, 17.774], [2.838, 4.224, 17.814], [-7.869, 8.48, 17.837], [-5.27, 4.854, 17.851], [-6.108, 6.039, 17.889], [-1.427, 3.024, 18.409], [-3.95, 6.655, 18.483], [-6.579, 10.286, 18.494], [1.67, 2.51, 19.053], [-0.914, 6.179, 19.004], [-7.236, 4.272, 19.079], [-6.756, 7.409, 19.72], [2.205, 5.616, 19.659], [-4.205, 3.77, 19.659], [-5.429, 9.217, 20.279], [-0.324, 1.98, 20.256], [-2.87, 5.588, 20.285], [0.495, 0.816, 20.286], [-2.048, 4.433, 20.241], [-4.614, 8.052, 20.298], [-8.931, 5.888, 20.7], [0.052, 4.088, 20.62], [-2.528, 7.667, 20.813], [-6.81, 5.515, 21.108], [2.149, 3.727, 21.091], [-0.411, 7.337, 21.095], [-8.573, 8.002, 21.104], [0.412, 6.178, 21.082], [-5.989, 4.349, 21.121], [-7.254, 9.803, 21.703], [-2.109, 2.54, 21.704], [-4.673, 6.15, 21.713], [0.964, 2.045, 22.313], [-1.552, 5.607, 22.33], [-7.99, 3.829, 22.32], [-7.456, 6.941, 22.925], [1.52, 5.112, 22.934], [-4.873, 3.289, 22.934], [-6.142, 8.746, 23.514], [-1.001, 1.477, 23.554], [-3.553, 5.094, 23.529], [-0.18, 0.32, 23.538], [-2.738, 3.929, 23.542], [-5.319, 7.582, 23.524], [-9.607, 5.424, 23.842], [-0.644, 3.565, 24.017], [-3.2, 7.205, 23.93], [-7.513, 5.044, 24.336], [1.458, 3.226, 24.391], [-1.086, 6.84, 24.345], [-9.259, 7.508, 24.354], [-0.266, 5.676, 24.38], [-6.698, 3.878, 24.351], [-7.927, 9.32, 24.978], [-2.795, 2.035, 24.979], [-5.369, 5.682, 24.915], [0.322, 1.48, 25.642], [-2.257, 5.145, 25.591], [-4.886, 8.818, 25.562]]}, "structure_relaxed_in_r2scan": {"lattice_angstrom": [[3.846, 5.44, 0.0], [-11.539, 5.44, 0.0], [1.344, 0.803, 44.628]], "species": ["Sc", "Sc", "Sc", "C", "C", "C", "C", "C", "C", "Ru", "Ru", "Ru", "C", "C", "C", "C", "C", "C", "Sc", "Sc", "Sc", "Sc", "Sc", "Sc", "Sc", "Sc", "Sc", "Si", "Si", "Si", "Si", "Si", "Si", "Si", "Si", "Si", "Si", "Si", "Si", "Si", "Si", "Si", "Si", "Si", "Si", "Si", "Si", "Si", "Si", "Si", "Si", "Si", "Si", "Si", "Si", "Si", "Si", "Si", "Si", "Si", "Si", "Si", "Si", "Si", "Si", "Si", "Si", "Si", "Si", "Si", "Si", "Si", "Si", "Si", "Si", "Si", "Si", "Si", "Si", "Si", "Si", "Si", "Si", "Si", "Si", "Si", "Si", "Si", "Si", "Si", "Si", "Si", "Si", "Si", "Si", "Si", "Si", "Si", "Si", "Si", "Si", "Si", "Si", "Si", "Si", "Si", "Si", "Si", "Si", "Si", "Si", "Si", "Si", "Si", "Si", "Si", "Si", "Si", "Si", "Si", "Si", "Si", "Si", "Si", "Si", "Si", "Si", "Si", "Si", "Si", "Si", "Si", "Si", "Si", "Si", "Si", "Si", "Si", "Si", "Si", "Si", "Si", "Si", "Si", "Si", "Si", "Si", "Si", "Si", "Sc", "Sc", "Sc", "Sc", "Sc", "Sc", "Sc", "Sc", "Sc", "C", "C", "C", "C", "C", "C", "Ru", "Ru", "Ru", "C", "C", "C", "C", "C", "C", "Sc", "Sc", "Sc", "Sc", "Sc", "Sc", "Sc", "Sc", "Sc", "C", "C", "C", "C", "C", "C", "Ru", "Ru", "Ru", "C", "C", "C", "C", "C", "C", "Sc", "Sc", "Sc", "Sc", "Sc", "Sc", "Sc", "Sc", "Sc", "C", "C", "C", "C", "C", "C", "Ru", "Ru", "Ru", "C", "C", "C", "C", "C", "C", "Sc", "Sc", "Sc", "Sc", "Sc", "Sc"], "cartesian_positions_angstrom": [[-3.082, 7.417, -18.498], [-9.543, 5.608, -18.48], [-0.521, 3.79, -18.427], [-7.381, 6.243, -17.847], [-8.201, 7.426, -17.836], [-5.613, 3.778, -17.799], [-4.769, 2.614, -17.814], [1.612, 4.431, -17.764], [0.777, 5.615, -17.766], [-5.25, 5.895, -17.514], [-2.69, 2.28, -17.413], [-7.873, 9.478, -17.169], [-4.915, 7.987, -17.108], [-5.75, 9.134, -17.023], [-3.169, 5.56, -17.019], [0.23, 0.713, -16.951], [-0.604, 1.906, -16.883], [-2.343, 4.373, -16.936], [-7.419, 4.369, -16.624], [1.548, 2.502, -16.46], [-1.041, 6.202, -16.447], [-6.87, 7.318, -15.854], [-4.328, 3.875, -15.856], [2.023, 5.731, -15.783], [-3.876, 6.996, -15.37], [-10.024, 5.07, -15.261], [-1.293, 3.33, -15.229], [-8.335, 9.118, -14.589], [-7.64, 5.297, -13.712], [-9.377, 7.073, -13.716], [-0.002, 5.417, -13.646], [-1.824, 6.915, -13.571], [-5.706, 6.711, -13.435], [-3.685, 5.289, -13.409], [-2.051, 1.477, -13.342], [3.719, 5.554, -13.241], [-7.696, 4.083, -11.643], [0.014, 4.073, -11.646], [-5.748, 2.754, -11.583], [-9.606, 8.128, -11.603], [-5.762, 8.128, -11.55], [-7.699, 9.492, -11.458], [-1.918, 2.74, -11.41], [-3.819, 4.097, -11.425], [-7.689, 5.432, -9.684], [0.001, 5.429, -9.682], [-1.908, 6.824, -9.65], [-9.623, 6.778, -9.651], [-5.779, 6.819, -9.602], [-1.909, 1.327, -9.555], [-3.844, 5.487, -9.561], [-7.683, 10.849, -9.551], [-7.695, 4.083, -7.735], [0.002, 4.08, -7.731], [1.921, 2.708, -7.722], [-5.762, 2.73, -7.712], [-5.772, 8.156, -7.675], [-1.925, 2.721, -7.67], [-3.839, 4.093, -7.672], [-7.694, 9.504, -7.647], [-5.769, 6.795, -5.762], [-1.918, 6.807, -5.782], [-9.617, 6.802, -5.781], [-1.923, 1.361, -5.759], [-7.696, 5.431, -5.789], [-3.843, 5.445, -5.757], [-11.541, 5.443, -5.752], [0.001, 5.434, -5.787], [-7.693, 4.08, -3.846], [-3.846, 4.08, -3.846], [-7.693, 9.519, -3.846], [0.0, 4.08, -3.846], [-5.77, 8.159, -3.846], [-5.77, 2.72, -3.846], [-9.616, 8.159, -3.846], [-1.923, 2.72, -3.846], [-5.77, 6.8, -1.923], [-1.923, 6.8, -1.923], [-9.616, 6.8, -1.923], [-1.923, 1.36, -1.923], [-7.693, 5.44, -1.923], [-3.846, 5.44, -1.923], [-11.539, 5.44, -1.923], [0.0, 5.44, -1.923], [-7.693, 4.08, 0.0], [-3.846, 4.08, 0.0], [-7.693, 9.519, 0.0], [0.0, 4.08, 0.0], [-5.77, 8.159, 0.0], [-5.77, 2.72, 0.0], [-9.616, 8.159, 0.0], [-1.923, 2.72, 0.0], [-5.77, 6.8, 1.923], [-1.923, 6.8, 1.923], [-9.616, 6.8, 1.923], [-1.923, 1.36, 1.923], [-7.693, 5.44, 1.923], [-3.846, 5.44, 1.923], [-11.539, 5.44, 1.923], [0.0, 5.44, 1.923], [-7.693, 4.08, 3.846], [-3.846, 4.08, 3.846], [-7.693, 9.519, 3.846], [0.0, 4.08, 3.846], [-5.77, 8.159, 3.846], [-5.77, 2.72, 3.846], [-9.616, 8.159, 3.846], [-1.923, 2.72, 3.846], [-5.77, 6.81, 5.79], [-1.919, 6.801, 5.756], [-9.621, 6.798, 5.759], [-1.924, 1.372, 5.791], [-7.696, 5.445, 5.763], [-3.845, 5.443, 5.779], [-11.546, 5.436, 5.78], [0.002, 5.442, 5.758], [-5.769, 2.744, 7.65], [0.003, 4.088, 7.672], [-7.692, 4.089, 7.681], [1.916, 2.714, 7.674], [-7.702, 9.518, 7.713], [-3.843, 4.1, 7.721], [-1.924, 2.73, 7.734], [-5.77, 8.163, 7.734], [-1.934, 6.837, 9.555], [-9.619, 6.76, 9.563], [-0.015, 5.48, 9.559], [-7.683, 5.429, 9.606], [-3.84, 5.466, 9.655], [-7.71, 10.864, 9.652], [-1.926, 1.38, 9.684], [-5.771, 6.816, 9.686], [-9.645, 8.15, 11.428], [-0.008, 4.069, 11.415], [-5.765, 2.754, 11.464], [-7.703, 4.116, 11.551], [-3.857, 4.118, 11.608], [-7.717, 9.494, 11.585], [-1.938, 2.732, 11.651], [-5.77, 8.162, 11.646], [-1.795, 6.695, 13.251], [0.127, 5.328, 13.35], [-9.779, 6.958, 13.411], [-7.761, 5.532, 13.438], [3.746, 5.33, 13.576], [-1.922, 1.389, 13.651], [-4.088, 5.178, 13.72], [-5.828, 6.948, 13.713], [-5.131, 3.137, 14.595], [-0.651, 3.488, 15.238], [-3.448, 7.189, 15.262], [-9.591, 5.266, 15.378], [-0.106, 6.526, 15.788], [-9.148, 8.386, 15.858], [-6.597, 4.942, 15.858], [-0.891, 0.618, 16.452], [-3.482, 4.32, 16.469], [-6.055, 7.891, 16.625], [0.409, 2.448, 16.94], [-1.33, 4.915, 16.888], [-2.163, 6.108, 16.959], [-10.304, 6.701, 17.024], [-3.875, 8.566, 17.024], [-8.556, 4.272, 17.114], [-5.598, 2.781, 17.174], [0.756, 4.54, 17.42], [-8.221, 6.366, 17.518], [1.137, 6.645, 17.773], [-3.544, 2.39, 17.768], [2.836, 4.207, 17.818], [-7.86, 8.482, 17.803], [-5.272, 4.835, 17.845], [-6.09, 6.018, 17.849], [-1.412, 3.031, 18.433], [-3.93, 6.654, 18.484], [-6.542, 10.284, 18.502], [1.665, 2.502, 19.079], [-0.916, 6.164, 19.039], [-7.233, 4.245, 19.105], [-6.753, 7.382, 19.73], [2.19, 5.597, 19.673], [-4.203, 3.752, 19.673], [-5.437, 9.199, 20.286], [-0.33, 1.957, 20.267], [-2.879, 5.577, 20.28], [0.498, 0.798, 20.27], [-2.055, 4.41, 20.25], [-4.609, 8.03, 20.284], [-8.931, 5.87, 20.722], [0.037, 4.059, 20.705], [-2.536, 7.647, 20.842], [-6.814, 5.505, 21.105], [2.154, 3.709, 21.098], [-0.421, 7.323, 21.111], [-8.566, 7.981, 21.104], [0.412, 6.16, 21.092], [-5.989, 4.329, 21.131], [-7.251, 9.79, 21.693], [-2.124, 2.523, 21.699], [-4.678, 6.136, 21.71], [0.97, 2.027, 22.313], [-1.559, 5.598, 22.32], [-7.987, 3.813, 22.317], [-7.45, 6.931, 22.924], [1.535, 5.102, 22.935], [-4.878, 3.275, 22.941], [-6.14, 8.736, 23.504], [-1.002, 1.466, 23.543], [-3.562, 5.084, 23.529], [-0.168, 0.303, 23.523], [-2.743, 3.916, 23.536], [-5.314, 7.561, 23.529], [-9.592, 5.418, 23.791], [-0.626, 3.566, 23.928], [-3.198, 7.196, 23.912], [-7.52, 5.035, 24.35], [1.466, 3.216, 24.385], [-1.087, 6.827, 24.363], [-9.249, 7.488, 24.354], [-0.258, 5.668, 24.366], [-6.692, 3.867, 24.349], [-7.926, 9.314, 24.962], [-2.778, 2.028, 24.96], [-5.376, 5.684, 24.903], [0.327, 1.461, 25.596], [-2.254, 5.123, 25.553], [-4.894, 8.82, 25.528]]}}, {"contact_face": "(001)", "contact_strains_percent": [4.8, 0.6], "area_angstrom2": 62.8, "formula": "C32Ru8Sc32Si74", "electron_barrier_eV": 0.88, "hole_barrier_eV": 0.24, "interface_energy_J_per_m2": 0.19, "k_mesh": [4, 4, 1], "largest_force_eV_per_angstrom": 0.097, "relaxation_settled": true, "thickest_mixed_layer_angstrom": 0.0, "contact_atoms": 72, "contact_atoms_over_3.6_angstrom_from_the_semiconductors": 56, "structure_from_the_learned_potential": {"lattice_angstrom": [[3.846, 5.44, 0.0], [-7.693, 5.44, 0.0], [4.788, -0.025, 38.803]], "species": ["C", "C", "C", "C", "C", "C", "C", "C", "Sc", "Sc", "Sc", "Sc", "Sc", "Sc", "Sc", "Sc", "Si", "Si", "Si", "Si", "Si", "Si", "Si", "Si", "Si", "Si", "Si", "Si", "Si", "Si", "Si", "Si", "Si", "Si", "Si", "Si", "Si", "Si", "Si", "Si", "Si", "Si", "Si", "Si", "Si", "Si", "Si", "Si", "Si", "Si", "Si", "Si", "Si", "Si", "Si", "Si", "Si", "Si", "Si", "Si", "Si", "Si", "Si", "Si", "Si", "Si", "Si", "Si", "Si", "Si", "Si", "Si", "Si", "Si", "Si", "Si", "Si", "Si", "Si", "Si", "Si", "Si", "Si", "Si", "Si", "Si", "Si", "Si", "Si", "Si", "Sc", "Sc", "Sc", "Sc", "Sc", "Sc", "Sc", "Sc", "C", "C", "C", "C", "C", "C", "C", "C", "Ru", "Ru", "Ru", "Ru", "Sc", "Sc", "Sc", "Sc", "C", "C", "C", "C", "C", "C", "C", "C", "Sc", "Sc", "Sc", "Sc", "Sc", "Sc", "Sc", "Sc", "C", "C", "C", "C", "C", "C", "C", "C", "Ru", "Ru", "Ru", "Ru", "Sc", "Sc", "Sc", "Sc"], "cartesian_positions_angstrom": [[-6.366, 5.212, -14.759], [-3.236, 7.052, -14.756], [-4.395, 7.892, -14.743], [-5.209, 4.369, -14.739], [-0.605, 5.186, -14.726], [-1.306, 1.634, -14.722], [-2.479, 2.453, -14.706], [0.568, 4.369, -14.703], [-0.943, 7.501, -14.208], [2.876, 4.754, -14.209], [-2.903, 4.739, -14.191], [0.992, 2.075, -14.191], [-3.71, 7.396, -12.516], [-5.894, 4.87, -12.518], [-1.849, 1.97, -12.438], [-0.069, 4.846, -12.438], [2.905, 4.456, -11.593], [-0.965, 7.812, -11.589], [-3.274, 4.313, -11.561], [1.37, 2.513, -11.56], [-5.848, 6.726, -9.627], [-3.752, 5.531, -9.626], [-1.974, 1.46, -9.661], [0.069, 5.354, -9.66], [3.695, 5.41, -9.574], [-1.755, 6.846, -9.573], [-5.792, 8.104, -7.69], [-3.815, 4.15, -7.69], [-1.926, 2.748, -7.707], [0.013, 4.066, -7.707], [-1.886, 8.223, -7.685], [-3.872, 9.469, -7.688], [-1.896, 6.82, -5.779], [-5.781, 6.776, -5.759], [-1.928, 1.377, -5.785], [-3.831, 5.47, -5.754], [-0.02, -0.016, -5.776], [0.014, 5.431, -5.781], [-3.846, 4.08, -3.846], [-3.846, 9.519, -3.846], [0.0, 4.08, -3.846], [-1.923, 8.159, -3.846], [1.923, 2.72, -3.846], [-1.923, 2.72, -3.846], [-1.923, 6.8, -1.923], [-5.77, 6.8, -1.923], [-1.923, 1.36, -1.923], [-3.846, 5.44, -1.923], [0.0, 0.0, -1.923], [0.0, 5.44, -1.923], [-3.846, 4.08, 0.0], [-3.846, 9.519, 0.0], [0.0, 4.08, 0.0], [-1.923, 8.159, 0.0], [1.923, 2.72, 0.0], [-1.923, 2.72, 0.0], [-1.923, 6.8, 1.923], [-5.77, 6.8, 1.923], [-1.923, 1.36, 1.923], [-3.846, 5.44, 1.923], [0.0, 0.0, 1.923], [0.0, 5.44, 1.923], [-3.846, 4.08, 3.846], [-3.846, 9.519, 3.846], [0.0, 4.08, 3.846], [-1.923, 8.159, 3.846], [1.923, 2.72, 3.846], [-1.923, 2.72, 3.846], [-1.936, 6.811, 5.782], [-5.746, 6.817, 5.779], [-1.94, 1.33, 5.754], [-3.839, 5.425, 5.781], [0.013, 0.027, 5.754], [-0.029, 5.42, 5.778], [-0.038, 4.019, 7.686], [1.948, 2.774, 7.688], [-3.844, 4.056, 7.704], [-1.935, 8.178, 7.705], [-3.824, 9.578, 7.686], [-1.957, 2.653, 7.688], [-0.161, 5.393, 9.575], [-5.621, 6.828, 9.57], [-3.79, 5.342, 9.658], [-1.984, 6.883, 9.655], [-7.614, 5.511, 9.627], [1.833, 6.71, 9.625], [-2.501, 2.496, 11.554], [-3.29, 9.724, 11.558], [-4.83, 7.788, 11.586], [-0.957, 4.429, 11.587], [-3.939, 4.823, 12.432], [-1.866, 7.385, 12.433], [0.115, 1.927, 12.505], [1.78, 4.843, 12.508], [-2.876, 2.047, 14.184], [-2.925, 10.155, 14.188], [-0.991, 4.726, 14.202], [-4.81, 7.476, 14.203], [-3.297, 4.345, 14.695], [-2.497, 7.864, 14.698], [-1.322, 7.05, 14.716], [-4.47, 5.16, 14.719], [2.465, 4.344, 14.732], [-0.565, 2.424, 14.733], [0.592, 1.584, 14.75], [1.31, 5.186, 14.751], [-0.01, 6.109, 16.364], [-3.856, 8.825, 16.367], [-1.936, 3.376, 16.364], [-5.781, 6.096, 16.368], [0.952, 3.381, 16.356], [-2.895, 6.101, 16.339], [2.875, 6.1, 16.356], [-0.972, 8.821, 16.34], [1.326, 5.16, 17.925], [-2.524, 7.881, 17.918], [-0.598, 2.441, 17.928], [-4.441, 5.16, 17.919], [-1.348, 7.048, 17.919], [2.505, 4.326, 17.929], [-3.264, 4.328, 17.918], [0.58, 1.607, 17.928], [-0.972, 4.739, 18.653], [-4.821, 7.456, 18.658], [0.95, 7.458, 18.655], [-2.896, 10.177, 18.66], [1.912, 4.737, 20.142], [-1.936, 7.458, 20.138], [-0.013, 2.017, 20.144], [-3.856, 4.738, 20.139], [-5.408, 7.88, 20.879], [-1.559, 5.162, 20.87], [-3.478, 10.599, 20.879], [0.362, 7.882, 20.868], [-0.381, 4.328, 20.87], [-4.232, 7.048, 20.879], [1.54, 7.048, 20.872], [-2.302, 9.768, 20.88], [0.952, 3.389, 22.434], [-2.895, 6.112, 22.433], [2.872, 6.098, 22.434], [-0.975, 8.819, 22.432], [-5.781, 6.102, 22.467], [-1.934, 3.383, 22.451], [-3.857, 8.822, 22.467], [-0.011, 6.103, 22.451]]}, "structure_relaxed_in_r2scan": {"lattice_angstrom": [[3.846, 5.44, 0.0], [-7.693, 5.44, 0.0], [4.79, -0.028, 38.721]], "species": ["C", "C", "C", "C", "C", "C", "C", "C", "Sc", "Sc", "Sc", "Sc", "Sc", "Sc", "Sc", "Sc", "Si", "Si", "Si", "Si", "Si", "Si", "Si", "Si", "Si", "Si", "Si", "Si", "Si", "Si", "Si", "Si", "Si", "Si", "Si", "Si", "Si", "Si", "Si", "Si", "Si", "Si", "Si", "Si", "Si", "Si", "Si", "Si", "Si", "Si", "Si", "Si", "Si", "Si", "Si", "Si", "Si", "Si", "Si", "Si", "Si", "Si", "Si", "Si", "Si", "Si", "Si", "Si", "Si", "Si", "Si", "Si", "Si", "Si", "Si", "Si", "Si", "Si", "Si", "Si", "Si", "Si", "Si", "Si", "Si", "Si", "Si", "Si", "Si", "Si", "Sc", "Sc", "Sc", "Sc", "Sc", "Sc", "Sc", "Sc", "C", "C", "C", "C", "C", "C", "C", "C", "Ru", "Ru", "Ru", "Ru", "Sc", "Sc", "Sc", "Sc", "C", "C", "C", "C", "C", "C", "C", "C", "Sc", "Sc", "Sc", "Sc", "Sc", "Sc", "Sc", "Sc", "C", "C", "C", "C", "C", "C", "C", "C", "Ru", "Ru", "Ru", "Ru", "Sc", "Sc", "Sc", "Sc"], "cartesian_positions_angstrom": [[-6.37, 5.216, -14.759], [-3.232, 7.043, -14.759], [-4.382, 7.889, -14.725], [-5.218, 4.373, -14.725], [-0.599, 5.202, -14.703], [-1.31, 1.62, -14.706], [-2.468, 2.453, -14.674], [0.559, 4.368, -14.672], [-0.95, 7.509, -14.215], [2.89, 4.754, -14.217], [-2.905, 4.754, -14.191], [0.998, 2.069, -14.192], [-3.717, 7.399, -12.54], [-5.886, 4.861, -12.539], [-1.853, 1.983, -12.428], [-0.05, 4.841, -12.424], [2.89, 4.457, -11.6], [-0.954, 7.798, -11.598], [-3.285, 4.323, -11.564], [1.373, 2.493, -11.564], [-5.868, 6.711, -9.622], [-3.742, 5.542, -9.62], [-1.988, 1.458, -9.672], [0.064, 5.346, -9.666], [3.667, 5.405, -9.552], [-1.737, 6.846, -9.552], [-5.806, 8.088, -7.677], [-3.805, 4.157, -7.68], [-1.927, 2.742, -7.708], [0.006, 4.06, -7.705], [-1.883, 8.236, -7.678], [-3.882, 9.45, -7.68], [-1.89, 6.82, -5.78], [-5.786, 6.766, -5.75], [-1.934, 1.376, -5.784], [-3.828, 5.474, -5.75], [-0.03, -0.019, -5.78], [0.014, 5.426, -5.783], [-3.846, 4.08, -3.846], [-3.846, 9.519, -3.846], [0.0, 4.08, -3.846], [-1.923, 8.159, -3.846], [1.923, 2.72, -3.846], [-1.923, 2.72, -3.846], [-1.923, 6.8, -1.923], [-5.77, 6.8, -1.923], [-1.923, 1.36, -1.923], [-3.846, 5.44, -1.923], [0.0, 0.0, -1.923], [0.0, 5.44, -1.923], [-3.846, 4.08, 0.0], [-3.846, 9.519, 0.0], [0.0, 4.08, 0.0], [-1.923, 8.159, 0.0], [1.923, 2.72, 0.0], [-1.923, 2.72, 0.0], [-1.923, 6.8, 1.923], [-5.77, 6.8, 1.923], [-1.923, 1.36, 1.923], [-3.846, 5.44, 1.923], [0.0, 0.0, 1.923], [0.0, 5.44, 1.923], [-3.846, 4.08, 3.846], [-3.846, 9.519, 3.846], [0.0, 4.08, 3.846], [-1.923, 8.159, 3.846], [1.923, 2.72, 3.846], [-1.923, 2.72, 3.846], [-1.938, 6.813, 5.785], [-5.74, 6.819, 5.783], [-1.942, 1.324, 5.752], [-3.837, 5.422, 5.787], [0.017, 0.031, 5.754], [-0.034, 5.418, 5.783], [-0.043, 4.004, 7.685], [1.957, 2.789, 7.686], [-3.843, 4.058, 7.713], [-1.929, 8.177, 7.71], [-3.811, 9.589, 7.683], [-1.966, 2.641, 7.684], [-0.188, 5.392, 9.562], [-5.593, 6.835, 9.561], [-3.785, 5.343, 9.68], [-1.99, 6.894, 9.676], [-7.597, 5.527, 9.63], [1.817, 6.699, 9.63], [-2.486, 2.471, 11.58], [-3.302, 9.746, 11.578], [-4.818, 7.781, 11.615], [-0.971, 4.438, 11.614], [-3.918, 4.814, 12.44], [-1.874, 7.395, 12.439], [0.114, 1.936, 12.558], [1.789, 4.838, 12.56], [-2.866, 2.045, 14.212], [-2.924, 10.167, 14.21], [-0.975, 4.728, 14.234], [-4.815, 7.483, 14.236], [-3.308, 4.341, 14.692], [-2.486, 7.867, 14.692], [-1.33, 7.033, 14.724], [-4.464, 5.176, 14.725], [2.456, 4.347, 14.747], [-0.555, 2.422, 14.746], [0.596, 1.578, 14.781], [1.304, 5.19, 14.781], [-0.002, 6.126, 16.353], [-3.842, 8.845, 16.343], [-1.946, 3.37, 16.342], [-5.793, 6.08, 16.355], [0.951, 3.384, 16.355], [-2.898, 6.105, 16.328], [2.873, 6.105, 16.356], [-0.973, 8.824, 16.324], [1.321, 5.162, 17.911], [-2.531, 7.886, 17.896], [-0.604, 2.448, 17.911], [-4.446, 5.157, 17.904], [-1.348, 7.052, 17.899], [2.505, 4.318, 17.908], [-3.264, 4.322, 17.898], [0.579, 1.606, 17.915], [-0.971, 4.746, 18.622], [-4.822, 7.462, 18.624], [0.948, 7.465, 18.629], [-2.892, 10.185, 18.633], [1.915, 4.745, 20.119], [-1.939, 7.464, 20.115], [-0.013, 2.023, 20.128], [-3.855, 4.747, 20.124], [-5.413, 7.885, 20.85], [-1.563, 5.162, 20.834], [-3.483, 10.595, 20.85], [0.357, 7.89, 20.841], [-0.38, 4.319, 20.839], [-4.232, 7.05, 20.845], [1.541, 7.046, 20.838], [-2.3, 9.76, 20.853], [0.966, 3.402, 22.404], [-2.885, 6.126, 22.39], [2.864, 6.079, 22.393], [-0.985, 8.806, 22.403], [-5.78, 6.103, 22.417], [-1.934, 3.384, 22.391], [-3.857, 8.823, 22.422], [-0.011, 6.104, 22.39]]}}, {"contact_face": "(001)", "contact_strains_percent": [-1.2, -5.2], "area_angstrom2": 41.8, "formula": "C24Ru6Sc27Si50", "electron_barrier_eV": 0.34, "hole_barrier_eV": 0.78, "interface_energy_J_per_m2": 0.35, "rough_electron_barriers_at_the_semiconductors_upper_and_lower_faces_from_the_field_in_its_middle_eV": [-0.04, 0.71], "depth_of_the_deepest_atom_whose_bonding_differs_from_the_bulks_angstrom": 3.9, "k_mesh": [6, 4, 1], "largest_force_eV_per_angstrom": 0.164, "relaxation_settled": true, "thickest_mixed_layer_angstrom": 2.3, "contact_atoms": 57, "contact_atoms_over_3.6_angstrom_from_the_semiconductors": 42, "structure_from_the_learned_potential": {"lattice_angstrom": [[0.0, 5.44, 0.0], [-7.693, 0.0, 0.0], [-2.91, -0.544, 39.911]], "species": ["C", "C", "C", "C", "C", "C", "Sc", "Sc", "Sc", "Sc", "Sc", "Sc", "Si", "Si", "Si", "Si", "Si", "Sc", "Si", "Si", "Sc", "Si", "Si", "Si", "Si", "Si", "Si", "Si", "Si", "Si", "Si", "Si", "Si", "Si", "Si", "Si", "Si", "Si", "Si", "Si", "Si", "Si", "Si", "Si", "Si", "Si", "Si", "Si", "Si", "Si", "Si", "Si", "Si", "Si", "Si", "Si", "Si", "Si", "Si", "Si", "Si", "Sc", "Si", "Si", "Si", "Sc", "Sc", "Sc", "Sc", "Sc", "Sc", "C", "C", "C", "C", "C", "C", "Ru", "Ru", "Ru", "Sc", "Sc", "Sc", "C", "C", "C", "C", "C", "C", "Sc", "Sc", "Sc", "Sc", "Sc", "Sc", "C", "C", "C", "C", "C", "C", "Ru", "Ru", "Ru", "Sc", "Sc", "Sc"], "cartesian_positions_angstrom": [[-6.643, 2.811, -15.265], [-7.463, 3.955, -15.262], [-4.102, 4.618, -15.207], [-4.894, 0.327, -15.2], [-2.309, 2.208, -15.205], [-1.513, 1.07, -15.201], [-4.475, 2.458, -14.561], [-7.059, 0.656, -14.588], [-1.937, 4.377, -14.583], [-7.05, 3.318, -13.016], [-4.478, 5.147, -12.808], [-1.95, 1.793, -12.748], [-4.624, 2.42, -11.856], [-7.185, 0.499, -11.936], [-1.755, 4.646, -11.945], [-0.713, 3.148, -10.504], [-3.531, -0.041, -9.904], [-5.849, 4.08, -9.922], [-2.974, 2.352, -9.938], [-5.625, 1.326, -9.834], [-0.845, 0.531, -9.552], [-3.772, 4.144, -7.766], [-7.661, 4.071, -7.716], [-5.717, 2.672, -7.678], [-1.889, 2.698, -7.697], [-5.763, 1.34, -5.76], [-1.932, 1.347, -5.77], [-3.845, -0.002, -5.778], [0.001, -0.012, -5.782], [-3.846, 4.08, -3.846], [0.0, 4.08, -3.846], [-1.923, 2.72, -3.846], [-5.77, 2.72, -3.846], [-1.923, 1.36, -1.923], [-5.77, 1.36, -1.923], [0.0, 0.0, -1.923], [-3.846, 0.0, -1.923], [0.0, 4.08, 0.0], [-3.846, 4.08, 0.0], [-5.77, 2.72, 0.0], [-1.923, 2.72, 0.0], [-5.77, 1.36, 1.923], [-1.923, 1.36, 1.923], [-3.846, 0.0, 1.923], [0.0, 0.0, 1.923], [-3.846, 4.08, 3.846], [0.0, 4.08, 3.846], [-1.923, 2.72, 3.846], [-5.77, 2.72, 3.846], [-1.923, 1.348, 5.765], [-5.776, 1.374, 5.791], [0.001, -0.004, 5.778], [-3.855, 0.029, 5.736], [-3.816, 4.167, 7.662], [-0.024, 4.05, 7.68], [-1.932, 2.697, 7.687], [-5.777, 2.736, 7.726], [-5.877, 1.222, 9.635], [-7.718, 5.313, 9.632], [-1.793, 1.383, 9.692], [-3.841, 0.042, 9.817], [-3.898, 2.867, 9.899], [-1.854, 2.933, 11.688], [-7.566, 4.364, 11.742], [-4.813, 1.303, 11.884], [-2.333, 0.21, 12.552], [-7.314, 1.785, 12.736], [-4.837, 3.926, 12.771], [-2.254, 2.846, 14.376], [-7.422, 4.639, 14.407], [-4.838, 1.086, 14.462], [-1.887, 5.006, 15.001], [-2.663, 0.714, 15.014], [-0.099, 2.5, 15.042], [-4.393, 3.24, 15.049], [-5.245, 4.353, 15.054], [-7.011, 1.339, 15.068], [-3.531, 1.977, 16.728], [-0.996, 3.754, 16.719], [-6.129, 0.129, 16.735], [-3.55, 4.688, 16.717], [-0.991, 1.036, 16.716], [-6.115, 2.858, 16.721], [-2.677, 0.722, 18.35], [-0.115, 2.532, 18.35], [-5.242, 4.345, 18.351], [-4.423, 3.19, 18.351], [-1.862, 5.002, 18.349], [-6.992, 1.374, 18.351], [-4.836, 1.046, 19.129], [-2.27, 2.861, 19.128], [-7.401, 4.67, 19.13], [-2.271, 0.141, 20.603], [-7.399, 1.954, 20.606], [-4.837, 3.766, 20.604], [-2.674, 3.442, 21.379], [-0.11, 5.253, 21.385], [-5.245, 1.625, 21.384], [-4.429, 0.468, 21.385], [-1.859, 2.284, 21.382], [-6.986, 4.097, 21.386], [-3.553, 4.676, 23.001], [-0.987, 1.044, 23.006], [-6.115, 2.868, 23.018], [-3.556, 1.954, 23.018], [-0.982, 3.764, 23.027], [-6.118, 0.147, 23.033]]}, "structure_relaxed_in_r2scan": {"lattice_angstrom": [[0.0, 5.44, 0.0], [-7.693, 0.0, 0.0], [-2.883, -0.536, 39.868]], "species": ["C", "C", "C", "C", "C", "C", "Sc", "Sc", "Sc", "Sc", "Sc", "Sc", "Si", "Si", "Si", "Si", "Si", "Sc", "Si", "Si", "Sc", "Si", "Si", "Si", "Si", "Si", "Si", "Si", "Si", "Si", "Si", "Si", "Si", "Si", "Si", "Si", "Si", "Si", "Si", "Si", "Si", "Si", "Si", "Si", "Si", "Si", "Si", "Si", "Si", "Si", "Si", "Si", "Si", "Si", "Si", "Si", "Si", "Si", "Si", "Si", "Si", "Sc", "Si", "Si", "Si", "Sc", "Sc", "Sc", "Sc", "Sc", "Sc", "C", "C", "C", "C", "C", "C", "Ru", "Ru", "Ru", "Sc", "Sc", "Sc", "C", "C", "C", "C", "C", "C", "Sc", "Sc", "Sc", "Sc", "Sc", "Sc", "C", "C", "C", "C", "C", "C", "Ru", "Ru", "Ru", "Sc", "Sc", "Sc"], "cartesian_positions_angstrom": [[-6.661, 2.831, -15.269], [-7.483, 3.965, -15.263], [-4.114, 4.64, -15.226], [-4.918, 0.33, -15.223], [-2.343, 2.178, -15.215], [-1.549, 1.049, -15.223], [-4.508, 2.471, -14.606], [-7.087, 0.682, -14.626], [-1.952, 4.351, -14.612], [-7.076, 3.354, -13.018], [-4.497, 5.147, -12.856], [-1.961, 1.76, -12.768], [-4.698, 2.392, -11.908], [-7.132, 0.57, -12.001], [-1.8, 4.624, -11.99], [-0.848, 3.22, -10.412], [-3.536, -0.077, -9.932], [-5.837, 4.06, -9.932], [-3.111, 2.302, -9.951], [-5.605, 1.29, -9.703], [-0.815, 0.558, -9.679], [-3.744, 4.126, -7.794], [-7.69, 4.115, -7.744], [-5.736, 2.714, -7.64], [-1.863, 2.641, -7.718], [-5.754, 1.327, -5.755], [-1.92, 1.349, -5.754], [-3.824, -0.014, -5.795], [0.007, -0.017, -5.781], [-3.846, 4.08, -3.846], [0.0, 4.08, -3.846], [-1.923, 2.72, -3.846], [-5.77, 2.72, -3.846], [-1.923, 1.36, -1.923], [-5.77, 1.36, -1.923], [0.0, 0.0, -1.923], [-3.846, 0.0, -1.923], [0.0, 4.08, 0.0], [-3.846, 4.08, 0.0], [-5.77, 2.72, 0.0], [-1.923, 2.72, 0.0], [-5.77, 1.36, 1.923], [-1.923, 1.36, 1.923], [-3.846, 0.0, 1.923], [0.0, 0.0, 1.923], [-3.846, 4.08, 3.846], [0.0, 4.08, 3.846], [-1.923, 2.72, 3.846], [-5.77, 2.72, 3.846], [-1.926, 1.355, 5.768], [-5.779, 1.377, 5.794], [-0.004, -0.003, 5.781], [-3.856, 0.023, 5.749], [-3.825, 4.166, 7.683], [-0.026, 4.049, 7.683], [-1.937, 2.694, 7.683], [-5.778, 2.733, 7.72], [-5.933, 1.307, 9.683], [-7.714, 5.314, 9.656], [-1.829, 1.334, 9.696], [-3.95, -0.021, 9.979], [-3.864, 2.815, 9.912], [-1.845, 2.91, 11.717], [-7.594, 4.407, 11.789], [-4.801, 1.239, 11.941], [-2.324, 0.215, 12.676], [-7.278, 1.808, 12.764], [-4.86, 3.924, 12.73], [-2.261, 2.878, 14.412], [-7.402, 4.666, 14.438], [-4.818, 1.073, 14.492], [-1.872, 5.034, 15.015], [-2.651, 0.742, 15.042], [-0.108, 2.513, 15.035], [-4.406, 3.236, 15.042], [-5.246, 4.343, 15.048], [-6.99, 1.379, 15.064], [-3.544, 1.97, 16.712], [-0.977, 3.782, 16.694], [-6.116, 0.148, 16.714], [-3.543, 4.686, 16.71], [-0.986, 1.062, 16.709], [-6.108, 2.869, 16.712], [-2.672, 0.732, 18.332], [-0.112, 2.547, 18.33], [-5.242, 4.354, 18.335], [-4.411, 3.203, 18.336], [-1.855, 5.009, 18.328], [-6.986, 1.388, 18.333], [-4.829, 1.059, 19.092], [-2.264, 2.872, 19.089], [-7.394, 4.683, 19.09], [-2.265, 0.151, 20.581], [-7.393, 1.964, 20.584], [-4.831, 3.779, 20.583], [-2.676, 3.448, 21.339], [-0.109, 5.259, 21.338], [-5.243, 1.638, 21.341], [-4.42, 0.484, 21.338], [-1.854, 2.294, 21.341], [-6.984, 4.103, 21.34], [-3.549, 4.688, 22.957], [-0.979, 1.056, 22.962], [-6.116, 2.87, 22.978], [-3.551, 1.968, 22.968], [-0.983, 3.777, 22.971], [-6.112, 0.151, 22.97]]}}], "notes_on_the_results": {"notes": ["at electron barriers under 0.11 eV the Fermi level is inside r²SCAN's own conduction band, whose electrons may hold the barrier up", "at hole barriers under 0.25 eV the Fermi level is inside r²SCAN's own valence band, whose holes may hold the barrier up", "in 1 of its 3 cells the two crystals have mixed, so the interface isn't abrupt: the barrier there is that of the mixed layer found, and not of the contact's own crystal and face, and the interface energy includes the heat of that reaction, as far as this thin cell and short search let it go", "the search could add or remove atoms at the chemical potentials given, as if from a reservoir, and the interface energy includes what that gained; had the two crystals been their only source, with pure elements left over, the same cells would give 1.71 J/m², or less if those elements reacted in turn"]}, "run_times": ["structure search with the learned potential PET-MAD, 5 runs (96 to 227 atoms): 518 to 1,119 s each on 16 vCPUs (AMD EPYC, Intel Xeon).", "r²SCAN relaxation in our DFT code, 3 runs (107 to 227 atoms): 74 to 340 s each on 16 vCPUs (AMD EPYC).", "r²SCAN single point in our DFT code (227 atoms): 1,618 s on 16 vCPUs (Intel Xeon).", "r²SCAN single point in our DFT code, 2 runs (107 to 146 atoms): 72 to 105 s each on 16 vCPUs (AMD EPYC)."]}